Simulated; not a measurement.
{"formula": "CePt2Sn2", "space_group": "P4/nmm", "property": "a calculation that gave no result", "of": {"calculation": "magnetocrystalline anisotropy", "settings": {"functional": "r2SCAN", "self-consistent": false}}, "method": {"name": "magnetocrystalline anisotropy, for the crystal as relaxed in r²SCAN", "program": "dft"}, "notes": ["The remaining notes are on the crystal's structure and ground state.", "A real form can lie above another if it is made at high pressure or temperature. DFT can also misrank two forms, as r²SCAN puts rutile above anatase, and hcp Co above bcc.", "r²SCAN leaves the 4f electron of trivalent Ce at the Fermi level, which can make an insulator a metal. A partly filled 4f shell has several states in r²SCAN, and a calculation can end in one that is up to 0.1 eV per atom above the lowest.", "r²SCAN can give a metal moments that are too large, or that the real one lacks, and can choose the wrong order."], "caution": "The crystal's structure or ground state is in some doubt; see the notes after the results.", "structure": {"origin_choice": 2, "cell": {"a": 4.605, "c": 10.615}, "sites": [["Ce", "2c", 0.25, 0.25, 0.2419], ["Pt", "2a", 0.75, 0.25, 0], ["Pt", "2c", 0.25, 0.25, 0.6275], ["Sn", "2b", 0.75, 0.25, 0.5], ["Sn", "2c", 0.25, 0.25, 0.8724]], "relaxed_in": "r²SCAN", "starting_structure": "a measured one from the Crystallography Open Database"}, "ground_state": {"method": "r²SCAN", "program": "dft", "energy_above_hull_meV_per_atom": 23, "magnetic_order": "ferromagnetic", "kind_of_order_is_decided_in_this_method": false}, "notes_on_the_results": {"notes": ["The anisotropy is not settled, since the spins' response to spin–orbit coupling could not be solved.", "The remaining notes are on the crystal's structure and ground state.", "The crystal lies 23 meV per atom above another structure of this formula, one built by analogy in space group P2_1/m.", "The magnetic order is undecided, since the lowest states are too close to rank with confidence."]}, "run_times": {"this_calculation": ["r²SCAN single point with force-theorem magnetic anisotropy, stopped by an error (10 atoms, 216 k-points, spin-polarised): 48 s on 16 vCPUs (AMD EPYC)."]}}